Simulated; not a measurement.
{"formula": "GaSb", "crystal": "GaSb", "space_group": "F-43m", "property": "how much a point defect lowers the lattice thermal conductivity", "of": {"defect": "S on Sb's site", "site": "4c (0.25, 0.25, 0.25)", "charge": 1, "unpaired_electrons": 0, "guest's_distance_from_that_site_in_r²SCAN_Å": 0.0, "masses_amu": {"S": 32.1, "Sb": 121.8}, "1e20_per_cm3_as_percent_of_the_atoms": 0.29}, "series": ["Defects on Sb's site in GaSb, at a charge of +1, as scatterers of heat", "S on Sb's site in GaSb, at each charge, as a scatterer of heat", "S on Sb's site in different crystals, at a charge of +1, as a scatterer of heat"], "method": {"programs": "VASP 6.6.1 for the forces, phono3py 4.13 for three-phonon scattering and the Boltzmann equation, FourPhonon 1.3 for four-phonon scattering, and our own scripts for the sum over the three lowest branches, isotope scattering (by Tamura's formula), relaxations, force constants and T-matrix", "steps": ["The defect's spin and starting structure were taken from a separate search of ours in VASP, among several structures.", "It was relaxed in r²SCAN in supercells of 64 and 216 sites, and from r²SCAN's structure in HSE06 and in PBEsol in 64, each at that method's own lattice constants, in a uniform background charge. Since one k-point can distort a defect in the small supercell, r²SCAN relaxed it there with 4 symmetric ones, and the force that one alone then leaves was taken out of the other two methods' relaxations. Its distances and stretching constants are given for the large supercell in r²SCAN, and for the small one in the other two.", "In each of those, force constants were calculated for the guest and its first neighbours, and for any far-moved or spin-bearing atoms and their neighbours, by moves of ±0.02 Å, with symmetry used for equivalent atoms. In r²SCAN's small supercell that was done for the nearest 17 atoms, out to about the second neighbours, and every method takes the outer ones' part from there. HSE06 and PBEsol take the change from the small supercell to the large one from r²SCAN. Further out, to about 12 Å, the change in the force constants comes from the defect's strain and the pure crystal's third-order constants.", "Each phonon's rate of scattering is the T-matrix's, which holds to all orders for one defect in an endless crystal (after Mingo and others, 2010). It's averaged over the defect's orientations, multiplied by the concentration, and added to the phonon's other rates. A rate that is given for a frequency is a weighted mean over the phonons within about 12% of it, each scaled to it as the fourth power (or within about 20% and as the square, for the pure crystal's). So near a sharp resonance it can be far from the rate at that very frequency. Mass and bonds interfere, so their separate parts don't add up to the whole. A resonance here is a frequency at which one scattering channel's phase shift rises through an odd multiple of π/2, where that channel scatters as strongly as it can. It may be sharp or very broad, and is counted only if the shift goes on by at least 0.1π before it falls back. The shifts are found with the crystal's spectrum smoothed over about 0.2% of its highest frequency, so a resonance that needs a sharper feature of that spectrum, such as a flat band's edge, isn't counted. In 200 tests on coarser grids of frequencies and wavevectors, 96% gave the same result within 3%. In the others the lowest resonance moved by up to 60%, or was found on only one grid.", "The pure crystal was relaxed in each method, at 0 K and with no thermal expansion. HSE06's was relaxed in r²SCAN with the hybrid's change in the forces and stress added, as found in a supercell of 64 atoms.", "Its harmonic force constants come from moving each atom by ±0.02 Å, in r²SCAN in a supercell of 216 atoms. HSE06's and PBEsol's are those, plus the method's own difference from r²SCAN in 64 atoms. Each supercell has one k-point, away from Γ, and a cutoff of 420 eV. The host's Ga has its d shell in the PAW core. The dipoles' long-range part has VASP's Born charges in PBEsol, and the electronic permittivity in r²SCAN from our DFT code. It's multiplied by 1.07 in HSE06 and 0.92 in PBEsol, as fitted to their distant force constants.", "Its third- and fourth-order constants were fitted to the forces in small, randomly shaken supercells, in r²SCAN and in PBEsol. HSE06 has no fit of its own. It takes r²SCAN's, with the third order multiplied by 1.07, the ratio of the two methods' cubic forces in one shaken supercell.", "The conductivity is the lattice's alone, with three-phonon, four-phonon and natural isotope scattering, and is a mean over directions unless one is named. Relaxation times were summed over a mesh of 29,791 wavevectors, except in the three lowest branches, which our own script summed over 6,000 distinct ones that crowd towards Γ. There the three- and four-phonon rates are interpolated, with the three-phonon ones near Γ calculated on meshes two and four times as fine. For longer waves than were calculated, both are taken to fall as the square of the frequency. What the full solution of the Boltzmann equation adds to the relaxation times' result was taken from a mesh of 9,261 wavevectors, and the tunnelling between branches was added."], "known_error": "This method missed our pass mark against measurements at 300 K. For 11 impurities that give few free carriers, r²SCAN's added thermal resistivity is typically off by a factor of 1.6, either way, where the mark was 1.5. The worst three are off by 2.5 to 3, and the conductivity itself typically by 22%. Of 21 pairs of their samples that differ clearly, 15 are in the right order. A twelfth impurity gave no result. It's much worse for dopants that give free carriers. For five in Si, 3C-SiC and GaN, the measured added resistivity is typically four times r²SCAN's, and can be far more, probably because the carriers' own scattering is left out. So these values aren't those of a crystal with that many free carriers. The change in the force constants is cut off beyond the nearest atoms, in every method alike. Against r²SCAN's own forces for a frozen sound wave, on ten dopants, that put the bonds' part of the scattering off by about 10% in the middle of the acoustic band, and by a typical factor of 1.5 (2.7 at worst) at the lowest frequencies tested, either way. Against published calculations of 12 defects, r²SCAN's added resistivity is within 40% for nine. For three shallow dopants it's about two to four times smaller than theirs, which we haven't explained."}, "results": {"r²SCAN": {"mean_conductivity_at_300_K_without_free_carriers_W_per_m_K": {"pure": 36.0, "1e17 per cm³": 36.0, "1e18 per cm³": 35.8, "1e19 per cm³": 34.4, "1e20 per cm³": 25.9, "1e21 per cm³": 11.3}, "defects_per_cm3_that_lower_it_by": {"a tenth": 2.5e+19, "half": 3.3e+20}, "with_1e20_defects_per_cm3": {"fall_at_300_K_percent": 28, "added_thermal_resistivity_at_300_K_m_K_per_kW": 11, "conductivity_at_300_K_with_part_of_the_scattering_W_per_m_K": {"the change of mass alone": 28.3, "the change of the bonds alone": 29.1}, "other_conductivities_W_per_m_K": {"at 200 K": {"pure": 58.8, "with_defects": 37.0}, "at 400 K": {"pure": 25.2, "with_defects": 19.7}, "at 600 K": {"pure": 15.2, "with_defects": 12.9}, "with boundaries that limit free paths to 20 nm, at 300 K": {"pure": 4.6, "with_defects": 3.85}, "with boundaries that limit free paths to 100 nm, at 300 K": {"pure": 11.0, "with_defects": 8.23}, "with boundaries that limit free paths to 1000 nm, at 300 K": {"pure": 23.4, "with_defects": 16.7}}, "below_which_half_of_the_heat_is_carried_by_relaxation_times_at_300_K": {"frequency_THz": {"pure": 1.2}, "free_path_nm": {"pure": 530}}, "mean_scattering_rates_of_phonons_at_300_K_per_ns": {"0.5 THz": {"by_the_defects": 0.038, "by_their_mass_alone": 0.029, "by_their_bonds_alone": 0.01, "in_the_pure_crystal": 1.8}, "1 THz": {"by_the_defects": 0.67, "by_their_mass_alone": 0.52, "by_their_bonds_alone": 0.25, "in_the_pure_crystal": 2.5}, "1.5 THz": {"by_the_defects": 9.6, "by_their_mass_alone": 5.0, "by_their_bonds_alone": 5.3, "in_the_pure_crystal": 15}, "2 THz": {"by_the_defects": 46, "by_their_mass_alone": 24, "by_their_bonds_alone": 29, "in_the_pure_crystal": 44}, "3 THz": {"by_the_defects": 17, "by_their_mass_alone": 12, "by_their_bonds_alone": 53, "in_the_pure_crystal": 50}}}, "lowest_resonance": "none up to 3.3 THz, below which over 90% of the pure crystal's heat is carried", "the_guest's_neighbours": [{"to": "4 Ga", "distance_Å": 2.55, "stretching_constant_eV_per_Å2": 1.3}], "Sb's_neighbours_in_the_pure_crystal": [{"to": "4 Ga", "distance_Å": 2.66, "stretching_constant_eV_per_Å2": 5.1}], "principal_stiffnesses_against_moving_that_atom_alone_eV_per_Å2": {"S": [5.0, 5.0, 5.0], "Sb in the pure crystal": [9.4, 9.4, 9.4]}}, "PBEsol": {"mean_conductivity_at_300_K_without_free_carriers_W_per_m_K": {"pure": 29.6, "1e17 per cm³": 29.6, "1e18 per cm³": 29.4, "1e19 per cm³": 28.2, "1e20 per cm³": 21.4, "1e21 per cm³": 10.2}, "defects_per_cm3_that_lower_it_by": {"a tenth": 2.4e+19, "half": 3.7e+20}, "with_1e20_defects_per_cm3": {"fall_at_300_K_percent": 28, "added_thermal_resistivity_at_300_K_m_K_per_kW": 13, "conductivity_at_300_K_with_part_of_the_scattering_W_per_m_K": {"the change of mass alone": 23.6, "the change of the bonds alone": 24.1}, "other_conductivities_W_per_m_K": {"at 200 K": {"pure": 49.8, "with_defects": 31.4}, "at 400 K": {"pure": 20.4, "with_defects": 16.0}, "at 600 K": {"pure": 11.8, "with_defects": 10.2}, "with boundaries that limit free paths to 20 nm, at 300 K": {"pure": 4.13, "with_defects": 3.41}, "with boundaries that limit free paths to 100 nm, at 300 K": {"pure": 9.46, "with_defects": 7.01}, "with boundaries that limit free paths to 1000 nm, at 300 K": {"pure": 19.6, "with_defects": 13.9}}, "below_which_half_of_the_heat_is_carried_by_relaxation_times_at_300_K": {"frequency_THz": {"pure": 1.2}, "free_path_nm": {"pure": 420}}, "mean_scattering_rates_of_phonons_at_300_K_per_ns": {"0.5 THz": {"by_the_defects": 0.044, "by_their_mass_alone": 0.035, "by_their_bonds_alone": 0.011, "in_the_pure_crystal": 1.9}, "1 THz": {"by_the_defects": 0.88, "by_their_mass_alone": 0.68, "by_their_bonds_alone": 0.36, "in_the_pure_crystal": 3.7}, "1.5 THz": {"by_the_defects": 19, "by_their_mass_alone": 7.2, "by_their_bonds_alone": 15, "in_the_pure_crystal": 24}, "2 THz": {"by_the_defects": 46, "by_their_mass_alone": 25, "by_their_bonds_alone": 24, "in_the_pure_crystal": 53}, "3 THz": {"by_the_defects": 17, "by_their_mass_alone": 11, "by_their_bonds_alone": 46, "in_the_pure_crystal": 98}}}, "lowest_resonance": "none up to 2.6 THz, below which over 90% of the pure crystal's heat is carried", "the_guest's_neighbours": [{"to": "4 Ga", "distance_Å": 2.54, "stretching_constant_eV_per_Å2": 1.4}], "Sb's_neighbours_in_the_pure_crystal": [{"to": "4 Ga", "distance_Å": 2.65, "stretching_constant_eV_per_Å2": 5.1}], "principal_stiffnesses_against_moving_that_atom_alone_eV_per_Å2": {"S": [5.1, 5.1, 5.1], "Sb in the pure crystal": [9.0, 9.0, 9.0]}}}, "structure": {"host": {"cell_in_Å": {"r²SCAN": {"a": 6.136}, "PBEsol": {"a": 6.127}}, "sites_in_r²SCAN": [["Ga", "4a", 0.0, 0.0, 0.0], ["Sb", "4c", 0.25, 0.25, 0.25]], "starting_structure": "a calculated one from the Materials Project"}, "the_guest's_place_in_r²SCAN_as_fractions_of_the_cell": [0.25, 0.251, 0.25], "nearby_atoms_in_r²SCAN_in_Å_from_the_guest_with_x_along_a_and_y_in_the_plane_of_a_and_b": [["S", 0.0, 0.0, 0.0], ["Ga", 1.47, 1.47, -1.47], ["Ga", -1.47, -1.48, -1.47], ["Ga", 1.47, -1.48, 1.47], ["Ga", -1.47, 1.47, 1.48], ["Sb", 3.03, 3.03, 0.02], ["Sb", -3.04, 0.02, -3.03], ["Sb", -0.02, 3.03, -3.03], ["Sb", 3.03, 0.02, 3.04], ["Sb", 3.03, -3.04, -0.02], ["Sb", 0.02, -3.04, -3.03], ["Sb", 3.03, -0.02, -3.03], ["Sb", -3.04, 3.03, -0.02], ["Sb", 0.02, 3.03, 3.04], ["Sb", -3.04, -3.04, 0.03], ["Sb", -0.03, -3.04, 3.04], ["Sb", -3.04, -0.02, 3.04]]}, "notes": {"on all the methods": ["These values are for this defect alone, spread at random, with no clusters or precipitates. The higher concentrations may be far more than the crystal can dissolve.", "A charged defect comes with free carriers or with other defects that balance its charge, and their own scattering is left out, as is any heat that carriers conduct. For a shallow dopant, the free carriers can scatter more than the dopant does.", "The charge's pull on the ions is included only within the supercell. In 16 tests in r²SCAN, carrying it on to 11 Å by Coulomb's law typically raised the added resistivity by about 10% (from −4 to +21%), so it's probably a little low here, unless other charges screen that pull. The rates at the lowest frequencies typically rose by half, and at most nearly threefold, while some others fell. In 56 more tests it moved the lowest resonance by over 10% in about a tenth, and at most by a factor of two.", "Spin–orbit coupling is left out.", "In r²SCAN, the added resistivity at 1e20 per cm³ changes by 1.2% without the finest mesh of wavevectors, by relaxation times, and by 0.92% if the second neighbours' own force constants come from the strain alone.", "The pure crystal's band gap closes, or nearly so, at Γ in PBEsol. The supercells' k-points avoid Γ, and have a gap.", "The pure crystal's own force constants and scattering rates were calculated once beforehand, in 258 core-hours, which the runs below leave out.", "VASP prints its BRMIX warning once in a charged cell's first, rough run, since that starts from neutral atoms' density. That one is harmless."]}, "run_times": ["r²SCAN relaxation in VASP, 2 runs (64 to 216 atoms): 657 to 1,339 s each on 32 vCPUs (AMD EPYC).", "r²SCAN relaxation in VASP (64 atoms): 84 s on 16 vCPUs (AMD EPYC).", "r²SCAN force constants in VASP (64 atoms): 605 s on 16 vCPUs (AMD EPYC).", "the change in the force constants, and the supercell's stability, 4 runs: 1 to 2 s each on 4 vCPUs (AMD EPYC).", "r²SCAN force constants in VASP, 2 runs (216 atoms): 1,397 to 1,850 s each on 32 vCPUs (AMD EPYC).", "the T-matrix, and the Boltzmann equation in phono3py, 3 runs: 244 to 310 s each on 16 vCPUs (AMD EPYC, Intel Xeon).", "the scattering's phase shifts, for any resonances, 3 runs: 73 to 104 s each on 16 vCPUs (AMD EPYC, Intel Xeon).", "HSE06 relaxation in VASP (64 atoms): 432 s on 16 vCPUs (AMD EPYC).", "HSE06 force constants in VASP (64 atoms): 1,303 s on 16 vCPUs (AMD EPYC).", "PBEsol relaxation in VASP (64 atoms): 94 s on 16 vCPUs (AMD EPYC).", "PBEsol force constants in VASP (64 atoms): 280 s on 16 vCPUs (AMD EPYC)."]}